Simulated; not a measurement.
{"formula": "BaIrZn2Sn", "space_group": "P4/mmm", "property": "plasma frequency and Fermi velocity", "method": {"name": "r²SCAN", "program": "The DFT code and BoltzTraP2 26.3.1", "known_error": "In our tests on 28 metals, its plasma frequencies missed the measured ones by 13% in the median and were mostly too high, most of all in the magnets Fe and FeSn, at 1.7 and 2.6 times the measured."}, "notes": ["BoltzTraP2 interpolated the bands from 1001 irreducible k-points. The sums over the Fermi surface are at 300 K, without spin–orbit coupling. The plasma frequency is Drude's, unscreened. All electrons are taken to have one mean free path λ, which isn't calculated. Correlations that make electrons heavier are left out."], "structure": {"cell": {"a": 4.94, "c": 5.06}, "sites": [["Ba", "1a", 0, 0, 0], ["Ir", "1d", 0.5, 0.5, 0.5], ["Zn", "2e", 0, 0.5, 0.5], ["Sn", "1c", 0.5, 0.5, 0]], "relaxed_in": "r²SCAN", "starting_structure": "a calculated one from the Alexandria database"}, "values": {"plasma_frequency_eV": 3.38, "rms_fermi_velocity_1e5_m_per_s": 4.4, "resistivity_times_mean_free_path_1e-16_ohm_m2": 20.4}, "ground_state": {"method": "r²SCAN", "program": "dft", "energy_above_hull_meV_per_atom": 124, "magnetic_order": "none"}, "notes_on_the_results": {"notes": ["On their own k-mesh, these sums have 0.56 states per eV and atom at the Fermi level.", "The resistivity times λ is 19.8 × 10⁻¹⁶ Ω m² in the ab plane and 21.6 along c, with a harmonic mean of 20.4."]}, "run_times": {"this_property": ["r²SCAN single point with band energies, 5 runs (5 atoms, 360 k-points): from 16 s (bands at 168 k-points) to 27 s (bands at 320 k-points) on 4 vCPUs (Intel Xeon), summing to 1.9 min.", "r²SCAN single point with band energies, 2 runs (5 atoms, 360 k-points): 5 s (bands at 392 k-points) and 8 s (bands at 1,001 k-points) on 16 vCPUs (AMD EPYC).", "BoltzTraP2, band interpolation and Boltzmann transport, 4 runs (5 atoms, 3 bands): from 5 s (70 irreducible k-points) to 10 s (1,001 irreducible k-points) on 4 vCPUs (Intel Xeon), summing to 25 s.", "Together these used 13 vCPU-minutes."]}}